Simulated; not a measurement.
{"formula": "MgMnRhCu", "space_group": "I-4m2", "property": "plasma frequency and Fermi velocity", "method": {"name": "r²SCAN", "program": "The DFT code and BoltzTraP2 26.3.1", "known_error": "In our tests on 28 metals, its plasma frequencies missed the measured ones by 13% in the median and were mostly too high, most of all in the magnets Fe and FeSn, at 1.7 and 2.6 times the measured."}, "notes": ["BoltzTraP2 interpolated the bands from 180 irreducible k-points. The sums over the Fermi surface are at 300 K, without spin–orbit coupling. The plasma frequency is Drude's, unscreened. All electrons are taken to have one mean free path λ, which isn't calculated. Correlations that make electrons heavier are left out.", "These are the figures of the magnetic order that is given, and can change much with that order.", "The remaining notes are on the crystal's structure and ground state.", "r²SCAN can give a metal moments that are too large, or that the real one lacks, and can choose the wrong order."], "caution": "The crystal's structure or ground state is in some doubt; see the notes after the results.", "values": {"plasma_frequency_eV": 3.43, "rms_fermi_velocity_1e5_m_per_s": 5.0, "resistivity_times_mean_free_path_1e-16_ohm_m2": 21.9, "lowest_plasma_frequency_eV": 3.25, "highest_plasma_frequency_eV": 3.52, "resistivity_times_mean_free_path_along_best_axis_1e-16_ohm_m2": 21.1, "resistivity_times_mean_free_path_along_worst_axis_1e-16_ohm_m2": 23.6}, "structure": {"cell": {"a": 4.079, "c": 6.776}, "sites": [["Mg", "2a", 0, 0, 0], ["Mn", "2b", 0, 0, 0.5], ["Rh", "2c", 0, 0.5, 0.25], ["Cu", "2d", 0, 0.5, 0.75]], "relaxed_in": "r²SCAN", "starting_structure": "a calculated one from the Alexandria database"}, "ground_state": {"method": "r²SCAN", "program": "dft", "energy_above_hull_meV_per_atom": 39, "magnetic_order": "antiferromagnetic"}, "notes_on_the_results": {"notes": ["The plasma frequency is 3.52 eV in the ab plane and 3.25 along c, with a root mean square of 3.43. On their own k-mesh, these sums have 0.25 states per eV and atom at the Fermi level.", "The resistivity times λ is 21.1 × 10⁻¹⁶ Ω m² in the ab plane and 23.6 along c, with a harmonic mean of 21.9.", "The remaining notes are on the crystal's structure and ground state.", "The crystal's relaxation began in space group F-43m with 4 atoms in the primitive cell, and didn't keep that symmetry.", "Against the structure on which the magnetic orders were first compared, the lowest one's relaxation strains the crystal by up to 10.5%."]}, "run_times": {"this_property": ["r²SCAN single point with band energies, 3 runs (8 atoms, 720 k-points, spin-polarised): from 13 s (bands at 75 k-points) to 33 s (bands at 320 k-points) on 16 vCPUs, summing to 63 s.", "BoltzTraP2, band interpolation and Boltzmann transport, 2 runs (8 atoms, 12 bands): 10 s (180 irreducible k-points) and 11 s (75 irreducible k-points) on 4 vCPUs (AMD EPYC).", "Together these used 18 vCPU-minutes."]}}